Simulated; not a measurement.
{"formula": "Cr2VS4", "space_group": "C2/m", "property": "orbital make-up of the electronic states", "method": {"name": "r²SCAN, with Löwdin's projections of the states", "program": "our DFT code", "known_error": "In our tests on 61 crystals, our DFT code and VASP agreed within 0.05 eV on a centre and 1 point on a share nine times in ten, but another choice of orbitals often changes a share by 10 to 60% of itself, and typically moves a centre by 0.1 eV, or by 0.3 for an early metal's d and 0.7 for a metal's p."}, "notes": ["Our DFT code projects the states on free atoms' orbitals, made orthogonal by Löwdin's method, and our own script averages over energy, so counts and shares are approximate.", "A shell's centre is the mean energy of the middle 80% of its filled states, over all its element's atoms, and its marks are the means around their 10% and 90% points. Its count includes its share of the bonds, so a formally empty shell has one too.", "Energies are from the valence-band top, and states are counted down to −17 eV. A shell may have gaps between its marks, so its centre is a mean and needn't be a level. Weight in a distant band can pull a mark far out, and the centre too.", "The shares of the highest filled and the lowest empty state are means over any states that are degenerate with them. Those within 0.3 eV can differ, since a flatter band nearby can outweigh that state.", "The rest of the states lies in shells that aren't named, such as most elements' outer s, or in no orbital, as between the atoms. Most metals' empty p shells aren't projected on, so their neighbours' counts and shares take in part of that weight.", "The remaining notes are on the crystal's structure and ground state.", "r²SCAN can choose the wrong magnetic order, or give one to a crystal that really has none."], "caution": "The crystal's structure or ground state is in some doubt; see the notes after the results.", "structure": {"cell": {"a": 12.825, "b": 3.415, "c": 6.045, "beta": 117.54}, "sites": [["Cr", "4i", 0.2569, 0, 0.2724], ["V", "2a", 0, 0, 0], ["S", "4i", 0.128, 0, 0.4556], ["S", "4i", 0.3661, 0, 0.0309]], "relaxed_in": "r²SCAN", "starting_structure": "a calculated one from the Alexandria database"}, "values": {"filled_shells": {"Cr 3d": {"electrons_per_atom": 4.8, "centre_eV": -2.9, "lower_mark_eV": -6.2, "upper_mark_eV": -1.3}, "V 3d": {"electrons_per_atom": 3.8, "centre_eV": -1.63, "lower_mark_eV": -5.2, "upper_mark_eV": -0.3}, "S 3p": {"electrons_per_atom": 4.7, "centre_eV": -3.98, "lower_mark_eV": -5.9, "upper_mark_eV": -1.8}}, "shares_within_0.3_eV_of_the_valence_band_top_percent": {"V 3d": 62, "S 3p": 24, "Cr 3d": 11, "the rest": 3}, "shares_within_0.3_eV_of_the_conduction_band_bottom_percent": {"Cr 3d": 57, "S 3p": 18, "V 3d": 17, "the rest": 8}, "shares_of_the_highest_filled_state_percent": {"V 3d": 64, "S 3p": 30, "Cr 3d": 4, "the rest": 1}, "shares_of_the_lowest_empty_state_percent": {"Cr 3d": 64, "S 3p": 19, "V 3d": 9, "the rest": 8}}, "ground_state": {"method": "r²SCAN", "program": "our DFT code", "energy_above_hull_meV_per_atom": 0, "magnetic_order": "antiferromagnetic"}, "notes_on_the_results": {"notes": ["The remaining notes are on the crystal's structure and ground state.", "Learned potentials relaxed some other structures of this formula and put them higher, and DFT didn't calculate them, so one may still be lower.", "In its magnetic order, a distortion strains the crystal by up to 0.3% and shifts atoms by up to 0.04 Å, which is averaged out in the structure that is given.", "Without a U, the gap in r²SCAN of a compound with moments on an open d shell can be several times too narrow."]}, "run_times": {"this_property": ["Our DFT code, r²SCAN single point with density of states (14 atoms, 150 k-points, 990-point k-mesh for the density of states, spin-polarised): 59 s on 16 vCPUs (AMD EPYC)."]}}